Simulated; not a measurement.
{"formula": "NiPt", "space_group": "P4/mmm", "property": "core-level shift in X-ray photoemission", "of": {"line": "Ni 2p", "reference": "NiAl, in space group 221"}, "method": {"name": "r²SCAN without spin–orbit coupling, with a core electron lifted to the Fermi level on one atom in a supercell of 32 atoms, and the valence electrons relaxed (ΔSCF). Our own script subtracts the reference crystal's result", "program": "VASP 6.6.1", "known_error": "Our only tests on magnets were ten lines of Fe, Co, Ni, NiO, Co₃Sn₂S₂, CuBi₂O₄ and VN (to which r²SCAN gives moments), of which divalent Cu's lay 1.5 eV below the measured one, and the others from 0.7 below to 0.4 above, while in ionic oxides without moments most lines were about 1 eV too high."}, "notes": ["A positive shift is a higher binding energy than the reference's. The initial-state part is from the level's depth in the ground state, and the screening part is positive where the hole is screened less well than in the reference. Satellites, vibrations and surfaces are left out.", "The level's depth is from the crystal's own cell, and the screening part from two runs of the supercell with the same settings, with the hole and without. There the hole's atom is a species of its own, and the others may have softer PAW files.", "The reference was calculated at its measured structure.", "The remaining notes are on the crystal's structure and ground state.", "r²SCAN can give a metal moments that are too large, or that the real one lacks, and can choose the wrong order."], "caution": "Some of these results are doubtful; see the notes after them.", "structure": {"cell": {"a": 2.71, "c": 3.572}, "sites": [["Ni", "1a", 0, 0, 0], ["Pt", "1d", 0.5, 0.5, 0.5]], "relaxed_in": "r²SCAN", "starting_structure": "a calculated one from the Materials Project"}, "values": {"binding_energy_from_the_fermi_level_eV": 851.8, "binding_energy_shift_eV": -1.0, "initial_state_part_eV": -0.09, "screening_part_eV": -0.91, "counted_from": "the Fermi level", "reference_counted_from": "the Fermi level"}, "ground_state": {"method": "r²SCAN", "program": "our DFT code", "energy_above_hull_meV_per_atom": 0, "magnetic_order": "ferromagnetic"}, "notes_on_the_results": {"notes": ["The spins were started in the crystal's ferromagnetic order. The reference, NiAl, is calculated with no moments allowed, so any shift includes what the moments themselves do. The calculated moment on Ni, if it is real, would split the line into a multiplet. That is left out, since the level is averaged over both spins, so a spectrum's tallest peak may lie elsewhere. The hole changes its atom's valence moment from 1.0 to 0.0 μB. A real line then has satellites, and this is the energy of its best screened part.", "The remaining notes are on the crystal's structure and ground state.", "Learned potentials relaxed some other structures of this formula and put them higher, and DFT didn't calculate them, so one may still be lower."]}, "run_times": {"this_property": ["VASP, r²SCAN ground state with its core levels, 2 runs (2 atoms): 33 s (8,788 k-points) and 87 s (7,514 k-points, spin-polarised) on 16 vCPUs.", "VASP, r²SCAN ΔSCF core-level binding energy from a ground state and a core-hole run, 2 runs (32 atoms): 3.7 min (4×4×4 k-mesh) and 21 min (75 k-points, spin-polarised) on 16 vCPUs.", "Together these used 7.1 vCPU-hours.", "Its runs, timed or not, include those on its reference."]}}